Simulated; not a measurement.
{"material": "amorphous Ta₀.₈Zr₀.₂O₂.₄ on InAs", "family": "amorphous insulators on silicon, germanium and other cubic channels", "design": {"channel": "InAs", "host": "Ta", "guest": "Zr", "share": 0.2, "nitrogen": 0}, "what": "one cell of amorphous Ta₀.₈Zr₀.₂O₂.₄", "formula": "Ta24Zr6O72", "method": "Quenched from the melt with the learned potential PET-MAD, which also gave the vibrations, and relaxed with its cell in r²SCAN (our DFT code). The gap with vibrations is from one snapshot, so its difference from the gap at rest is noisy. A gap is at Γ. It passes over one filled level for every 20 anions, and up to as many empty ones that are spread over fewer than ten atoms. The optical permittivity is from r²SCAN in VASP.", "check_against_measurements": {"summary": "This method failed its check, against internal photoemission from one group on 12 channels and photoemission from seven groups on silicon. Between channels, a change in the insulator's conduction edge over the channel's valence edge was 0.68 eV off (root mean square), where 0.5 was allowed and predicting no change gives 0.70. A change of insulator was 0.69 eV off for electrons, against 0.64, and 0.87 for holes, against 0.92. Without silica, both were about twice as far off as predicting no change. Against internal photoemission, the conduction edges of insulators other than silica lay 0.5 eV too low on silicon, on average, and 0.5 eV too high on germanium. Barriers for holes were 0.7 eV too high on average, and Al₂O₃'s and HfO₂'s on silicon 0.9 to 2.3 eV too high. Nine of the alloy channels weren't compared, SiGe among them. The channel's gap, which the barrier for electrons subtracts, is unchecked, as are the density, the permittivity and the bonds.", "properties": {}}, "caveats": ["By our own rule, a cell is partly crystallised if its cations' strongest Bragg peak is over half a perfect crystal's. Glassy ones have 0.15 to 0.4 of it, and some lie between.", "The hybrid's gaps of these glasses can miss those of real films by about 2 eV either way. Silica's is 9.9 eV against a measured 8.9 (Afanas'ev and Stesmans, 2000)."], "quench_ps": 13.8, "partly_crystallised": false, "density_g_cm3": 6.505, "optical_permittivity_zz": 3.984, "gap_ev": {"r2scan": 4.021, "hse06": 5.082, "dielectric_dependent_pbe0": 5.86, "dielectric_dependent_pbe0_with_vibrations": 5.238}, "cations": {"Ta": {"anions_around": 5.667, "median_bond_angstrom": 1.954}, "Zr": {"anions_around": 6.167, "median_bond_angstrom": 2.077}}, "largest_force_left_ev_angstrom": 0.032, "structure_from_learned_potential": {"lattice_angstrom": [[11.737, 0.0, 0.0], [0.0, 11.737, 0.0], [0.0, 0.0, 11.737]], "sites_fractional": [["O", 0.2658, 0.3547, 0.91], ["Ta", 0.7819, 0.5369, 0.1193], ["Ta", 0.3228, 0.0368, 0.8956], ["Ta", 0.4575, 0.6582, 0.0589], ["O", 0.8206, 0.6033, 0.5048], ["O", 0.9904, 0.4642, 0.596], ["O", 0.5298, 0.2245, 0.2349], ["Ta", 0.9509, 0.6272, 0.6206], ["Ta", 0.329, 0.423, 0.4659], ["O", 0.1538, 0.42, 0.1437], ["O", 0.3865, 0.3804, 0.1145], ["O", 0.3162, 0.1594, 0.7976], ["Ta", 0.0691, 0.9575, 0.3695], ["Zr", 0.4179, 0.6103, 0.7835], ["O", 0.7035, 0.2872, 0.8291], ["O", 0.9748, 0.3145, 0.3338], ["O", 0.2197, 0.1079, 0.0186], ["O", 0.8056, 0.1864, 0.1851], ["Ta", 0.994, 0.3462, 0.6999], ["O", 0.8141, 0.001, 0.5948], ["Zr", 0.5375, 0.8784, 0.744], ["Ta", 0.8613, 0.9211, 0.9665], ["O", 0.1031, 0.874, 0.7041], ["O", 0.4733, 0.323, 0.7696], ["O", 0.4006, 0.0158, 0.244], ["O", 0.3094, 0.6122, 0.1043], ["O", 0.7008, 0.3944, 0.1569], ["O", 0.7789, 0.7917, 0.9389], ["O", 0.916, 0.9589, 0.8131], ["Ta", 0.7013, 0.6542, 0.8446], ["O", 0.9025, 0.2224, 0.6562], ["O", 0.2791, 0.7085, 0.8201], ["Zr", 0.4389, 0.7034, 0.4862], ["O", 0.0244, 0.6868, 0.5009], ["O", 0.433, 0.0341, 0.0082], ["O", 0.0163, 0.5787, 0.3052], ["O", 0.6857, 0.0404, 0.3853], ["Ta", 0.5055, 0.0928, 0.1493], ["O", 0.5901, 0.6354, 0.4647], ["O", 0.5872, 0.9287, 0.5896], ["O", 0.383, 0.9301, 0.7943], ["O", 0.5475, 0.4351, 0.5675], ["Ta", 0.6624, 0.1488, 0.8984], ["O", 0.6306, 0.0071, 0.1751], ["O", 0.6357, 0.2206, 0.6237], ["O", 0.8297, 0.9283, 0.1363], ["Ta", 0.0666, 0.4352, 0.275], ["O", 0.519, 0.7197, 0.9069], ["O", 0.6916, 0.5843, 0.9948], ["Ta", 0.1488, 0.7938, 0.8307], ["O", 0.7908, 0.2356, 0.4109], ["O", 0.3192, 0.4844, 0.7336], ["Zr", 0.5222, 0.3952, 0.2086], ["O", 0.7107, 0.4298, 0.3635], ["O", 0.4492, 0.7414, 0.6553], ["O", 0.0245, 0.7459, 0.922], ["O", 0.576, 0.1914, 0.019], ["O", 0.5419, 0.5669, 0.1569], ["O", 0.8886, 0.7832, 0.646], ["Ta", 0.1455, 0.9919, 0.0935], ["O", 0.782, 0.0644, 0.9608], ["O", 0.2261, 0.9213, 0.3729], ["O", 0.7938, 0.6405, 0.2357], ["O", 0.1415, 0.5408, 0.95], ["O", 0.0094, 0.9538, 0.0256], ["Ta", 0.9448, 0.9261, 0.6572], ["Ta", 0.2733, 0.463, 0.0314], ["Ta", 0.643, 0.9014, 0.4452], ["O", 0.5957, 0.0359, 0.8121], ["O", 0.2298, 0.8688, 0.1517], ["O", 0.2027, 0.9172, 0.9234], ["Ta", 0.682, 0.5052, 0.4992], ["O", 0.6006, 0.5391, 0.7736], ["O", 0.0344, 0.9796, 0.5252], ["Ta", 0.3066, 0.3245, 0.7549], ["O", 0.91, 0.5709, 0.025], ["Ta", 0.6141, 0.362, 0.7036], ["O", 0.3348, 0.7245, 0.3517], ["O", 0.912, 0.03, 0.3387], ["Ta", 0.8168, 0.3207, 0.2771], ["O", 0.4067, 0.5361, 0.9415], ["O", 0.8441, 0.6056, 0.7883], ["Ta", 0.3471, 0.8589, 0.2664], ["O", 0.7679, 0.8138, 0.4068], ["O", 0.9047, 0.4313, 0.185], ["O", 0.1031, 0.0528, 0.234], ["O", 0.3415, 0.5675, 0.5234], ["O", 0.6707, 0.7737, 0.7455], ["O", 0.4435, 0.7954, 0.1435], ["Zr", 0.9012, 0.6984, 0.3648], ["O", 0.1412, 0.2985, 0.7102], ["O", 0.0062, 0.825, 0.3158], ["O", 0.4429, 0.4155, 0.3572], ["Ta", 0.7895, 0.0372, 0.2426], ["Zr", 0.7759, 0.1613, 0.5572], ["Ta", 0.0013, 0.578, 0.8954], ["O", 0.7527, 0.4264, 0.6252], ["O", 0.0622, 0.6378, 0.7415], ["O", 0.3251, 0.3141, 0.5787], ["O", 0.1901, 0.4173, 0.3847], ["O", 0.968, 0.4193, 0.837], ["O", 0.5054, 0.8507, 0.3822]]}, "structure_after_r2scan": {"lattice_angstrom": [[10.904, -0.258, -0.197], [-0.258, 12.26, -0.188], [-0.197, -0.188, 11.55]], "sites_fractional": [["O", 0.2807, 0.3527, 0.8965], ["Ta", 0.7558, 0.5441, 0.1277], ["Ta", 0.3404, 0.0247, 0.8838], ["Ta", 0.4857, 0.6518, 0.0466], ["O", 0.8276, 0.5936, 0.508], ["O", 0.0025, 0.4827, 0.5979], ["O", 0.4842, 0.2291, 0.236], ["Ta", 0.9626, 0.6392, 0.6263], ["Ta", 0.3363, 0.4261, 0.5103], ["O", 0.1631, 0.4288, 0.1558], ["O", 0.3876, 0.382, 0.1125], ["O", 0.2809, 0.1384, 0.7959], ["Ta", 0.0876, 0.9715, 0.3868], ["Zr", 0.4125, 0.5899, 0.756], ["O", 0.7032, 0.2381, 0.8054], ["O", 0.9716, 0.3401, 0.3451], ["O", 0.2899, 0.0997, 0.0389], ["O", 0.8418, 0.2045, 0.162], ["Ta", 0.962, 0.3657, 0.6871], ["O", 0.7901, 0.9794, 0.5779], ["Zr", 0.5152, 0.863, 0.7548], ["Ta", 0.8677, 0.9468, 0.9758], ["O", 0.0973, 0.8635, 0.7232], ["O", 0.4743, 0.2749, 0.7467], ["O", 0.3737, 0.9976, 0.2086], ["O", 0.3288, 0.6017, 0.097], ["O", 0.6907, 0.3884, 0.1506], ["O", 0.8144, 0.8052, 0.9614], ["O", 0.9125, 0.9766, 0.814], ["Ta", 0.7037, 0.6917, 0.849], ["O", 0.8953, 0.2292, 0.6179], ["O", 0.2919, 0.6838, 0.846], ["Zr", 0.4447, 0.7188, 0.4979], ["O", 0.047, 0.699, 0.5106], ["O", 0.4855, 0.0092, 0.9782], ["O", 0.0435, 0.6026, 0.3028], ["O", 0.6864, 0.0235, 0.3772], ["Ta", 0.4706, 0.1108, 0.1333], ["O", 0.586, 0.6227, 0.4785], ["O", 0.5559, 0.8659, 0.582], ["O", 0.3314, 0.8976, 0.7835], ["O", 0.5388, 0.4134, 0.5766], ["Ta", 0.6136, 0.1306, 0.8874], ["O", 0.624, 0.0636, 0.1726], ["O", 0.6408, 0.1848, 0.5676], ["O", 0.8357, 0.965, 0.1441], ["Ta", 0.0773, 0.4576, 0.2859], ["O", 0.5241, 0.7431, 0.9031], ["O", 0.6668, 0.621, 0.9986], ["Ta", 0.1794, 0.7888, 0.8433], ["O", 0.7533, 0.2184, 0.3616], ["O", 0.3265, 0.4465, 0.6996], ["Zr", 0.5144, 0.395, 0.2315], ["O", 0.6979, 0.4269, 0.3685], ["O", 0.4208, 0.7376, 0.6728], ["O", 0.0616, 0.7358, 0.9469], ["O", 0.5366, 0.2069, 0.0028], ["O", 0.5668, 0.5586, 0.1639], ["O", 0.8833, 0.7843, 0.6355], ["Ta", 0.1866, 0.9867, 0.1147], ["O", 0.7392, 0.0491, 0.947], ["O", 0.244, 0.9224, 0.3953], ["O", 0.797, 0.6456, 0.2407], ["O", 0.1304, 0.5176, 0.9534], ["O", 0.0319, 0.9826, 0.0313], ["Ta", 0.9483, 0.9227, 0.6659], ["Ta", 0.2802, 0.4619, 0.0222], ["Ta", 0.6662, 0.8971, 0.4604], ["O", 0.5149, 0.0411, 0.777], ["O", 0.2098, 0.8462, 0.1703], ["O", 0.2278, 0.9138, 0.9554], ["Ta", 0.6776, 0.5001, 0.5091], ["O", 0.6023, 0.5942, 0.7505], ["O", 0.0396, 0.9951, 0.5468], ["Ta", 0.2905, 0.2916, 0.7442], ["O", 0.8827, 0.5742, 0.0181], ["Ta", 0.6219, 0.2981, 0.6685], ["O", 0.3255, 0.7184, 0.3586], ["O", 0.9169, 0.0683, 0.3664], ["Ta", 0.8167, 0.3282, 0.2621], ["O", 0.4267, 0.5326, 0.9282], ["O", 0.8502, 0.6334, 0.7869], ["Ta", 0.3602, 0.8377, 0.2672], ["O", 0.7694, 0.7967, 0.4127], ["O", 0.9001, 0.4569, 0.1938], ["O", 0.1234, 0.053, 0.249], ["O", 0.3616, 0.5788, 0.5555], ["O", 0.6897, 0.8216, 0.7711], ["O", 0.4554, 0.7785, 0.1442], ["Zr", 0.9212, 0.7049, 0.3689], ["O", 0.1133, 0.3062, 0.7164], ["O", 0.0009, 0.8487, 0.3314], ["O", 0.4322, 0.4247, 0.3771], ["Ta", 0.7892, 0.0758, 0.2416], ["Zr", 0.8088, 0.1316, 0.504], ["Ta", 0.9944, 0.5869, 0.9015], ["O", 0.759, 0.4086, 0.6328], ["O", 0.0803, 0.6461, 0.7524], ["O", 0.3022, 0.2856, 0.5693], ["O", 0.1919, 0.4426, 0.4153], ["O", 0.938, 0.4385, 0.8258], ["O", 0.5141, 0.8498, 0.3703]]}, "run_times": ["r²SCAN and HSE06 on the channel's crystal in our DFT code (8 atoms): 52 s on 16 vCPUs (AMD EPYC).", "melt, quench and vibrations of the glass with PET-MAD, 6 runs (102 atoms): 1,715 to 2,335 s each on 4 vCPUs (AMD EPYC).", "r²SCAN relaxation of the glass in our DFT code, 6 runs (102 atoms): 155 to 706 s each on 16 vCPUs (AMD EPYC, Intel Xeon).", "levels of the glass in our DFT code, once with HSE06 and twice with dielectric-dependent PBE0, 6 runs (102 atoms): 249 to 494 s each on 16 vCPUs (AMD EPYC, Intel Xeon).", "melt and quench of the insulator on the channel with PET-MAD, 10 runs (253 atoms): 790 to 1,786 s each on 16 vCPUs (AMD EPYC, Intel Xeon).", "r²SCAN relaxation of the stack in our DFT code, 10 runs (253 atoms): 319 to 765 s each on 16 vCPUs (AMD EPYC, Intel Xeon)."]}